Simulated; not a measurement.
{"formula": "C8H12Br2O4", "space_group": "P2_1/c", "property": "electric field gradients and quadrupole couplings", "method": {"name": "r²SCAN+rVV10", "program": "dft", "known_error": "In our tests on 74 crystals, 83 quadrupole couplings of various elements lay typically 10% from the measured ones, and within 25% four times in five, though small ones can be far off."}, "notes": ["The gradients are for atoms at rest. Vzz is the tensor's principal value of largest size. A coupling is the size of eQVzz/h, for the isotope's tabulated quadrupole moment Q (Stone, IAEA, INDC(NDS)-0833, 2021). A site's number counts its element's sites in the structure's order.", "Our tests had no ²H. Where water or a CH₃, NH₃ or NH₄ group turns, a measured coupling is an average, and can be far smaller.", "The remaining notes are on the crystal's structure and ground state.", "In a crystal of molecules, the gap in r²SCAN+rVV10 was typically 35 to 45% narrower than by G₀W₀ in our tests."], "caution": "Some of these results are doubtful; see the notes after them.", "structure": {"cell": {"a": 4.365, "b": 11.834, "c": 10.459, "beta": 90.84}, "sites": [["C", "4e", 0.0575, 0.0017, 0.3161], ["C", "4e", 0.0706, 0.0411, 0.4532], ["C", "4e", 0.2302, 0.0796, 0.2286], ["C", "4e", 0.2939, 0.1398, 0.0171], ["H", "4e", 0.0561, 0.6211, 0.0456], ["H", "4e", 0.1754, 0.0119, 0.7186], ["H", "4e", 0.1817, 0.124, 0.9256], ["H", "4e", 0.3072, 0.0609, 0.4805], ["H", "4e", 0.2836, 0.2291, 0.0417], ["H", "4e", 0.5322, 0.1122, 0.0167], ["O", "4e", 0.1243, 0.0745, 0.1089], ["O", "4e", 0.4451, 0.1373, 0.2637], ["Br", "4e", 0.2585, 0.6476, 0.7928]], "relaxed_in": "r²SCAN+rVV10", "starting_structure": "a measured one from the Crystallography Open Database"}, "values": {"sites": {"C1": {"Vzz_1e21_V_per_m2": 4.23, "asymmetry": 0.37}, "C2": {"Vzz_1e21_V_per_m2": 0.98, "asymmetry": 0.82}, "C3": {"Vzz_1e21_V_per_m2": 3.39, "asymmetry": 0.93}, "C4": {"Vzz_1e21_V_per_m2": 5.18, "asymmetry": 0.06}, "H1": {"Vzz_1e21_V_per_m2": 2.65, "asymmetry": 0.03, "isotope": "2H", "quadrupole_coupling_size_MHz": 0.183, "highest_NQR_line_MHz": 0.139}, "H2": {"Vzz_1e21_V_per_m2": 2.72, "asymmetry": 0.01, "isotope": "2H", "quadrupole_coupling_size_MHz": 0.188, "highest_NQR_line_MHz": 0.142}, "H3": {"Vzz_1e21_V_per_m2": 2.81, "asymmetry": 0.08, "isotope": "2H", "quadrupole_coupling_size_MHz": 0.194, "highest_NQR_line_MHz": 0.149}, "H4": {"Vzz_1e21_V_per_m2": 2.71, "asymmetry": 0.02, "isotope": "2H", "quadrupole_coupling_size_MHz": 0.188, "highest_NQR_line_MHz": 0.142}, "H5": {"Vzz_1e21_V_per_m2": 2.76, "asymmetry": 0.09, "isotope": "2H", "quadrupole_coupling_size_MHz": 0.191, "highest_NQR_line_MHz": 0.147}, "H6": {"Vzz_1e21_V_per_m2": 2.72, "asymmetry": 0.1, "isotope": "2H", "quadrupole_coupling_size_MHz": 0.188, "highest_NQR_line_MHz": 0.145}, "O1": {"Vzz_1e21_V_per_m2": 15.3, "asymmetry": 0.36, "isotope": "17O", "quadrupole_coupling_size_MHz": 9.46, "highest_NQR_line_MHz": 2.77}, "O2": {"Vzz_1e21_V_per_m2": -14.9, "asymmetry": 0.02, "isotope": "17O", "quadrupole_coupling_size_MHz": 9.2, "highest_NQR_line_MHz": 2.76}, "Br": {"Vzz_1e21_V_per_m2": 74.6, "asymmetry": 0.03, "Vzz_axis": "towards a neighbouring C", "isotope": "79Br", "quadrupole_coupling_size_MHz": 557, "highest_NQR_line_MHz": 278}}}, "ground_state": {"method": "r²SCAN+rVV10", "program": "dft", "energy_above_hull_meV_per_atom": 206, "magnetic_order": "none"}, "notes_on_the_results": {"notes": ["Among the atoms of Br, Vzz lies along 2 different directions.", "By Löwdin's projections, Br's p orbital along the axis of Vzz holds 1.20 electrons, and the two across it 1.95 each on average. These counts move charge from anions to cations, so they compare only between sites with like neighbours, and to about 0.03 electron. In our tests such counts followed large changes of a gradient, but not always those of about 10%.", "Where the asymmetry is near 1, Vzz's sign and axis say little.", "The remaining notes are on the crystal's structure and ground state.", "Its volume ends 7% smaller than in the measured structure from which it began. The calculation leaves out thermal and zero-point expansion."]}, "run_times": {"this_property": ["r²SCAN+rVV10 single point with electric field gradients (52 atoms, 84 k-points): 21 s on 16 vCPUs (AMD EPYC).", "r²SCAN+rVV10 single point (52 atoms, 84 k-points): 27 s on 16 vCPUs (AMD EPYC).", "Together these used 13 vCPU-minutes."]}}